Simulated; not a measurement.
{"formula": "Au5Sb", "space_group": "C2/m", "property": "relaxed structure and formation energy", "method": {"name": "r²SCAN", "program": "our DFT code", "known_error": "On alloys and other crystals with few anions or none in our tests, it missed measured formation enthalpies by 0.05 eV per atom and volumes by 1.5% on average. Its competing phases and elements may have used any of our builds. Put on one zero, their energies agreed within 0.13 meV per atom in nine of ten, but about one magnetic run in fifty ended in another state."}, "notes": ["A learned potential took the relaxation's first steps, and DFT finished it. No distortion of lower symmetry was looked for, except any that an order of spins or orbitals brings, so the crystal may be unstable against one.", "The values with spin–orbit coupling rest on a further run, with no atom moved. All the others leave it out. In our tests on six compounds, our DFT code and VASP differed by 0.01 eV per atom on average in the coupling's effect on the formation energy.", "The hull is built from a list of measured and predicted phases of these elements, in the same method. Most of those were relaxed by a learned potential and then loosely by DFT, which in a few left the potential's cell as it was.", "In our tests the cohesive energies of 22 transition metals missed by 0.4 eV per atom on average, and a compound carries its elements' errors in proportion.", "The states at the Fermi level are averaged over about 0.1 eV.", "A label such as Au1 counts that element's sites, in the structure's order.", "The formation energy is relative to fcc Au and rhombohedral Sb."], "caution": "Some of these results are doubtful; see the notes after them.", "values": {"formation_energy_eV_per_atom": 0.087, "energy_above_hull_meV_per_atom": 102, "cohesive_energy_eV_per_atom": 3.19, "band_gap_eV": 0.0, "states_at_fermi_level_per_eV_per_atom": 0.36, "unenhanced_sommerfeld_coefficient_mJ_per_K2_per_mol_of_atoms": 0.86, "density_g_per_cm3": 16.33, "volume_Å3_per_atom": 18.75, "magnetic_order": "none", "formation_energy_with_spin_orbit_eV_per_atom": 0.099, "band_gap_with_spin_orbit_eV": 0.0, "states_at_fermi_level_with_spin_orbit_per_eV_per_atom": 0.37, "dimensions_of_bonding": 3, "is_polar": false, "nearest_neighbours_Å": {"Au–Au": 2.91, "Au–Sb": 2.95}, "neighbours": {"Au1": "10 Au (2 at 2.92, 4 at 2.96 and 4 at 2.97 Å) and 2 Sb at 3.12 Å [cuboctahedron]", "Au2": "10 Au at 2.91 to 3.12 Å and 2 Sb at 2.98 Å [cuboctahedron]", "Au3": "9 Au (3 at 2.95, 4 at 2.96 and 2 at 3.12 Å) and 3 Sb (2 at 2.95 and 1 at 2.96 Å) [cuboctahedron]", "Sb": "12 Au at 2.95 to 3.12 Å [cuboctahedron]"}, "lowest_mixture_of_other_formulas": [{"formula": "Au", "share_of_atoms": 0.75}, {"formula": "AuSb2", "space_group": "Pa-3", "share_of_atoms": 0.25, "formation_energy_eV_per_atom": -0.059, "structure_is_from": "the Materials Project"}], "energy_above_that_mixture_meV_per_atom": 102}, "structure": {"cell": {"a": 5.115, "b": 8.868, "c": 5.137, "beta": 105.07}, "sites": [["Au", "2a", 0, 0, 0], ["Au", "4g", 0, 0.3287, 0], ["Au", "4h", 0, 0.1661, 0.5], ["Sb", "2d", 0, 0.5, 0.5]], "relaxed_in": "r²SCAN", "before_relaxation": {"source": "a calculated one from the Alexandria database", "space_group": "C2/m", "cell": {"a": 5.182, "b": 9.041, "c": 5.134, "beta": 106.16}, "sites": [["Au", "2a", 0, 0, 0], ["Au", "4g", 0, 0.3286, 0], ["Au", "4h", 0, 0.166, 0.5], ["Sb", "2d", 0, 0.5, 0.5]]}}, "notes_on_the_results": {"notes": ["Another structure of this formula, one from Alexandria in space group P-62m, lies 19 meV per atom below the crystal. That structure has a formation energy of 0.068 eV per atom and 18.8 Å³ per atom, and is listed with 6 atoms in its primitive cell. On its own mesh of k-points, that structure's gap is zero in r²SCAN.", "No lower state came from starting with parallel or opposed spins."]}, "run_times": {"relaxation_and_ground_state": ["The learned potential PET-MAD, first guess at the structure, which DFT may not use (6 atoms): 11 s on 4 vCPUs (AMD EPYC).", "Our DFT code, r²SCAN single point, 6 runs (6 atoms): from 10 s (288 k-points, light settings) to 27 s (810 k-points) on 4 vCPUs (Intel Xeon), summing to 1.9 min.", "Our DFT code, r²SCAN single point, 4 runs (12 atoms, 144 k-points, spin-polarised, light settings): 13 to 29 s each on 16 vCPUs (Intel Xeon), summing to 75 s.", "Our DFT code, r²SCAN relaxation, 2 runs (6 atoms): 6 s (336 k-points, 7 steps) and 20 s (810 k-points, 6 steps) on 16 vCPUs.", "Our DFT code, r²SCAN single point with band energies (6 atoms, 432 k-points, bands at 528 k-points): 21 s on 16 vCPUs (Intel Xeon).", "Our DFT code, r²SCAN single point with density of states (6 atoms, 192 k-points, 1,536-point k-mesh for the density of states): 8 s on 16 vCPUs (Intel Xeon).", "Our DFT code, r²SCAN+SOC single point with density of states (6 atoms, 192 k-points, 1,536-point k-mesh for the density of states): 47 s on 16 vCPUs (Intel Xeon).", "Together these used 56 vCPU-minutes."]}}